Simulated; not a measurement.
{"formula": "TaMoS4", "space_group": "Cmm2", "property": "relaxed structure and formation energy", "method": {"name": "r²SCAN+rVV10", "program": "dft", "known_error": "On layered crystals in our tests, it missed measured formation enthalpies by 0.08 eV per atom and volumes by 1.9% on average. Its competing phases and elements may have used any of our builds. Put on one zero, their energies agreed within 0.13 meV per atom in nine of ten, but about one magnetic run in fifty ended in another state."}, "notes": ["A learned potential took the relaxation's first steps, and DFT finished it. No distortion of lower symmetry was looked for, except any that an order of spins or orbitals brings, so the crystal may be unstable against one.", "The values with spin–orbit coupling rest on a further run, with no atom moved and the spins started along c. All the others leave it out.", "The hull is built from a list of measured and predicted phases of these elements, in the same method. Most of those were relaxed by a learned potential and then loosely by DFT, which in a few left the potential's cell as it was.", "In our tests the cohesive energies of 22 transition metals missed by 0.4 eV per atom on average, and a compound carries its elements' errors in proportion.", "A label such as S1 counts that element's sites, in the structure's order.", "The formation energy is relative to bcc Ta, bcc Mo and orthorhombic S₈.", "Its gap is called direct or indirect in the zone of the magnetic cell, which is twice as large as the crystal's primitive cell and folds its bands.", "r²SCAN+rVV10 can choose the wrong magnetic order, or give one to a crystal that really has none."], "caution": "Some of these results are doubtful; see the notes after them.", "values": {"formation_energy_eV_per_atom": -1.087, "energy_above_hull_meV_per_atom": 14, "cohesive_energy_eV_per_atom": 5.53, "band_gap_eV": 0.08, "gap_is_direct": false, "least_direct_gap_eV": 0.31, "density_g_per_cm3": 5.9, "volume_Å3_per_atom": 19.0, "magnetic_order": "antiferromagnetic", "kind_of_order_is_decided_in_this_method": true, "net_moment_μB_per_formula_unit": 0.0, "formation_energy_with_spin_orbit_eV_per_atom": -1.084, "band_gap_with_spin_orbit_eV": 0.0, "dimensions_of_bonding": 2, "is_polar": true, "nearest_neighbours_Å": {"Mo–S": 2.42, "Ta–S": 2.44}, "neighbours": {"Ta": "6 S (4 at 2.44 and 2 at 2.46 Å), 4 Mo (2 at 3.22 and 2 at 3.30 Å) and 2 Ta at 3.27 Å [TaS₆ trigonal prism]", "Mo": "6 S (2 at 2.42 and 4 at 2.43 Å), 4 Ta (2 at 3.22 and 2 at 3.30 Å) and 2 Mo at 3.27 Å [MoS₆ trigonal prism]", "S1": "2 Mo at 2.43 Å and 1 Ta at 2.46 Å", "S2": "1 Mo at 2.42 Å and 2 Ta at 2.44 Å"}, "lowest_mixture_of_other_formulas": [{"formula": "Ta4MoS10", "space_group": "Cm", "share_of_atoms": 0.625, "formation_energy_eV_per_atom": -1.167, "structure_is_from": "the Materials Project"}, {"formula": "MoS2", "space_group": "P6_3/mmc", "share_of_atoms": 0.375, "formation_energy_eV_per_atom": -0.991, "structure_is_from": "the Materials Project"}], "energy_above_that_mixture_meV_per_atom": 14}, "structure": {"cell": {"a": 3.268, "b": 12.354, "c": 5.647}, "sites": [["Ta", "2a", 0, 0, 0], ["Mo", "2b", 0, 0.5, 0.4913], ["S", "4e", 0, 0.1235, 0.6582], ["S", "4e", 0, 0.3737, 0.1638]], "relaxed_in": "r²SCAN+rVV10", "before_relaxation": {"source": "a calculated one from the Open Quantum Materials Database", "space_group": "Cmm2", "cell": {"a": 3.275, "b": 14.098, "c": 5.677}, "sites": [["Ta", "2a", 0, 0, 0], ["Mo", "2b", 0, 0.5, 0.4965], ["S", "4e", 0, 0.1095, 0.6599], ["S", "4e", 0, 0.3893, 0.1677]]}}, "notes_on_the_results": {"notes": ["In a separate calculation of its elastic constants at 0 K, a strain lowered the structure's energy, so it came out mechanically unstable. These values are for it undistorted.", "Through its 6 S, Ta shares edges with 2 Ta and 4 Mo. Through its 6 S, Mo shares edges with 4 Ta and 2 Mo.", "The strongest bonds, judged by their lengths, form layers, and the shortest contact between those is S–S at 3.47 Å.", "Another structure of this formula, one from the Materials Project in space group Pm, lies 6 meV per atom below the crystal. That structure has a formation energy of −1.093 eV per atom and 18.7 Å³ per atom, and is listed with 6 atoms in its primitive cell. On its own mesh of k-points, that structure's gap is 0.1 eV in r²SCAN+rVV10 (a full calculation may find another magnetic order, and a gap that differs by about 1 eV).", "With spin–orbit coupling any gap is at most 0.02 eV.", "In r²SCAN+rVV10, a gap as narrow as this crystal's is often half the real one, or less."]}, "run_times": {"relaxation_and_ground_state": ["The learned potential PET-MAD, first guess at the structure, which DFT may not use (6 atoms): 9 s on 4 vCPUs (Intel Xeon).", "r²SCAN+rVV10 single point, 9 runs (6 atoms): from 10 s (400 k-points, light settings) to 29 s (288 k-points, spin-polarised, light settings) on 4 vCPUs (Intel Xeon), summing to 3.0 min.", "r²SCAN+rVV10 single point, 8 runs (12 atoms, spin-polarised, light settings): from 8 s (200 k-points) to 20 s (192 k-points) on 16 vCPUs, summing to 1.9 min.", "r²SCAN+rVV10 relaxation, 5 runs: from 11 s (6 atoms, 360 k-points, 8 steps) to 60 s (12 atoms, 480 k-points, spin-polarised, 2 steps) on 16 vCPUs, summing to 2.3 min.", "r²SCAN+rVV10 single point with band energies, 4 runs (12 atoms, spin-polarised): from 7 s (60 k-points, bands at 13 k-points) to 54 s (480 k-points, bands at 17 k-points) on 16 vCPUs, summing to 2.0 min.", "r²SCAN+rVV10+SOC single point with band energies (12 atoms, 60 k-points, bands at 13 k-points): 12 s on 16 vCPUs (AMD EPYC).", "Together these used 1.9 vCPU-hours."]}}